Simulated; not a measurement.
{"formula": "C22H20CdN6O10", "space_group": "P-1", "property": "band gap", "method": {"name": "HSE06, without phonons or spin–orbit coupling, but for the values that name the coupling", "program": "dft", "known_error": ""}, "notes": ["Coordinates of k are in the reciprocal axes of the conventional cell."], "values": {"band_gap_eV": 3.27, "gap_type": "indirect", "valence_top_at": "zone-boundary point k = (0.5, −0.5, 0)", "conduction_bottom_at": "zone-boundary point k = (0, 0.5, −0.5)", "least_direct_gap_eV": 3.31, "least_direct_gap_at": "zone-boundary point k = (0.5, −0.5, 0)", "band_gap_with_spin_orbit_eV": 3.27}, "structure": {"cell": {"a": 4.775, "b": 7.007, "c": 17.222, "alpha": 94.46, "beta": 90.73, "gamma": 104.43}, "sites": [["Cd", "1a", 0, 0, 0], ["C", "2i", 0.0174, 0.6616, 0.6048], ["C", "2i", 0.036, 0.6135, 0.9017], ["C", "2i", 0.0692, 0.968, 0.6692], ["C", "2i", 0.1202, 0.9829, 0.3823], ["C", "2i", 0.1734, 0.3013, 0.4497], ["C", "2i", 0.1686, 0.3035, 0.1419], ["C", "2i", 0.2488, 0.1201, 0.444], ["C", "2i", 0.3371, 0.3749, 0.2093], ["C", "2i", 0.3833, 0.5557, 0.2622], ["C", "2i", 0.4037, 0.0879, 0.1668], ["C", "2i", 0.4496, 0.0817, 0.5012], ["O", "2i", 0.0771, 0.4494, 0.8753], ["O", "2i", 0.1595, 0.7124, 0.9623], ["O", "2i", 0.2365, 0.6845, 0.2453], ["O", "2i", 0.3724, 0.2211, 0.9404], ["O", "2i", 0.4508, 0.4163, 0.6812], ["N", "2i", 0.1375, 0.7935, 0.6637], ["N", "2i", 0.214, 0.1237, 0.1168], ["N", "2i", 0.4819, 0.2354, 0.2232], ["H", "2i", 0.0773, 0.5218, 0.6032], ["H", "2i", 0.1048, 0.634, 0.1965], ["H", "2i", 0.1722, 0.0736, 0.7168], ["H", "2i", 0.166, 0.8394, 0.3732], ["H", "2i", 0.2656, 0.4126, 0.4965], ["H", "2i", 0.2889, 0.3257, 0.9224], ["H", "2i", 0.3684, 0.7603, 0.7289], ["H", "2i", 0.4884, 0.9587, 0.1618], ["H", "2i", 0.4845, 0.8043, 0.4509], ["H", "2i", 0.4622, 0.7195, 0.0239]], "relaxed_in": "r²SCAN+rVV10", "starting_structure": "a measured one from the Crystallography Open Database"}, "ground_state": {"method": "r²SCAN+rVV10", "program": "dft", "energy_above_hull_meV_per_atom": 179, "band_gap_eV": 2.6, "magnetic_order": "none"}, "notes_on_the_results": {"notes": ["Spin–orbit coupling doesn't change the gap in r²SCAN on this structure, and so is taken not to change HSE06's.", "The remaining notes are on the crystal's structure and ground state.", "Its volume ends 7% smaller than in the measured structure from which it began. The calculation leaves out thermal and zero-point expansion."]}, "run_times": {"this_property": ["HSE06 single point with band energies (59 atoms, 18 k-points, bands at 7 k-points): 66 s on 32 vCPUs (Intel Xeon).", "r²SCAN single point, 2 runs (59 atoms): 4 s (18 k-points) and 11 s (80 k-points) on 16 vCPUs (AMD EPYC).", "r²SCAN single point with band energies, 3 runs (59 atoms, 18 k-points): from 6 s (bands at 15 k-points) to 13 s (bands at 80 k-points) on 16 vCPUs (AMD EPYC), summing to 27 s.", "r²SCAN+SOC single point with band energies (59 atoms, 18 k-points, with a search for the band edges over many further k-points): 42 s on 16 vCPUs (AMD EPYC).", "Together these used 58 vCPU-minutes.", "Of these, the runs added for a study of the band edges with spin–orbit coupling (methods run: r²SCAN, r²SCAN+SOC) used 22 vCPU-minutes.", "A calculation may also rest on runs that weren't added for it."]}}